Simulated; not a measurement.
{"formula": "Ba2AlH7", "space_group": "C2/c", "property": "infrared spectrum", "method": {"name": "r²SCAN, from the harmonic vibrations at Γ and the Born charges", "program": "dft", "known_error": "In our tests of r²SCAN on 200 measured infrared and Raman lines of 41 crystals, half of the frequencies were within 1.6% and nine in ten within 7%, soft ones worst, but no intensity was compared with a measurement."}, "notes": ["By symmetry, the optical modes are 30Ag + 30Bg, seen in Raman spectra alone; and 29Au + 28Bu, seen in infrared spectra alone.", "Only a few kinds of bond are examined in naming a mode's motion, so it may also stretch others.", "The lines are at their harmonic, transverse frequencies. Stability away from Γ wasn't calculated. Intensities are areas, averaged over directions and for a mole of the formula as it's written. A relative one has the largest as 100, and is null where symmetry forbids the line. Brackets give the direction of the field that is absorbed. Only the main shares of the kinetic energy are given.", "The remaining notes are on the crystal's structure and ground state.", "The gap in r²SCAN is typically 20 to 30% too narrow, by our tests."], "structure": {"cell": {"a": 14.207, "b": 10.218, "c": 8.542, "beta": 114.83}, "sites": [["Ba", "8f", 0.0935, 0.1646, 0.0181], ["Ba", "8f", 0.1435, 0.4247, 0.4779], ["Al", "8f", 0.1759, 0.1441, 0.7006], ["H", "8f", 0.0572, 0.3965, 0.1252], ["H", "8f", 0.082, 0.0437, 0.717], ["H", "8f", 0.1008, 0.1518, 0.478], ["H", "8f", 0.1019, 0.2791, 0.7213], ["H", "8f", 0.2347, 0.2534, 0.3261], ["H", "8f", 0.2414, 0.0049, 0.6845], ["H", "8f", 0.2512, 0.3558, 0.0787]], "relaxed_in": "r²SCAN", "starting_structure": "a measured one, of the deuterated compound, from the Crystallography Open Database"}, "values": {"infrared_active_lines": 57, "strongest_line_cm-1": 746, "its_intensity_km_per_mol": 4630, "total_intensity_km_per_mol": 19468, "highest_polar_longitudinal_frequency_cm-1": 1552, "lines": [{"frequency_cm-1": 63, "symmetry": "Bu (⊥ b)", "relative_intensity": 0, "raman_active": false, "kinetic_energy": "Ba 96%"}, {"frequency_cm-1": 71, "symmetry": "Bg", "relative_intensity": null, "raman_active": true, "kinetic_energy": "Ba 99%"}, {"frequency_cm-1": 71, "symmetry": "Ag", "relative_intensity": null, "raman_active": true, "kinetic_energy": "Ba 96%"}, {"frequency_cm-1": 74, "symmetry": "Bg", "relative_intensity": null, "raman_active": true, "kinetic_energy": "Ba 96%"}, {"frequency_cm-1": 74, "symmetry": "Ag", "relative_intensity": null, "raman_active": true, "kinetic_energy": "Ba 96%"}, {"frequency_cm-1": 76, "symmetry": "Bu (⊥ b)", "relative_intensity": 0, "raman_active": false, "kinetic_energy": "Ba 97%"}, {"frequency_cm-1": 76, "symmetry": "Au (∥ b)", "relative_intensity": 0, "raman_active": false, "kinetic_energy": "Ba 100%"}, {"frequency_cm-1": 78, "symmetry": "Bg", "relative_intensity": null, "raman_active": true, "kinetic_energy": "Ba 97%"}, {"frequency_cm-1": 81, "symmetry": "Ag", "relative_intensity": null, "raman_active": true, "kinetic_energy": "Ba 97%"}, {"frequency_cm-1": 82, "symmetry": "Au (∥ b)", "relative_intensity": 0, "raman_active": false, "kinetic_energy": "Ba 99%"}, {"frequency_cm-1": 84, "symmetry": "Bg", "relative_intensity": null, "raman_active": true, "kinetic_energy": "Ba 98%"}, {"frequency_cm-1": 84, "symmetry": "Bu (⊥ b)", "relative_intensity": 0, "raman_active": false, "kinetic_energy": "Ba 99%"}, {"frequency_cm-1": 86, "symmetry": "Au (∥ b)", "relative_intensity": 0, "raman_active": false, "kinetic_energy": "Ba 97%"}, {"frequency_cm-1": 87, "symmetry": "Ag", "relative_intensity": null, "raman_active": true, "kinetic_energy": "Ba 97%"}, {"frequency_cm-1": 93, "symmetry": "Ag", "relative_intensity": null, "raman_active": true, "kinetic_energy": "Ba 98%"}, {"frequency_cm-1": 105, "symmetry": "Bg", "relative_intensity": null, "raman_active": true, "kinetic_energy": "Ba 98%"}, {"frequency_cm-1": 105, "symmetry": "Au (∥ b)", "relative_intensity": 0, "raman_active": false, "kinetic_energy": "Ba 94%"}, {"frequency_cm-1": 110, "symmetry": "Bu (⊥ b)", "relative_intensity": 0, "raman_active": false, "kinetic_energy": "Ba 98%"}, {"frequency_cm-1": 112, "symmetry": "Bg", "relative_intensity": null, "raman_active": true, "kinetic_energy": "Ba 96%"}, {"frequency_cm-1": 113, "symmetry": "Ag", "relative_intensity": null, "raman_active": true, "kinetic_energy": "Ba 99%"}, {"frequency_cm-1": 118, "symmetry": "Au (∥ b)", "relative_intensity": 0, "raman_active": false, "kinetic_energy": "Ba 98%"}, {"frequency_cm-1": 186, "symmetry": "Au (∥ b)", "relative_intensity": 8, "raman_active": false, "kinetic_energy": "Al 73%, H 17%", "motion": "shifts AlH₆ groups"}, {"frequency_cm-1": 192, "symmetry": "Bu (⊥ b)", "relative_intensity": 6, "raman_active": false, "kinetic_energy": "Al 73%", "motion": "shifts AlH₆ groups"}, {"frequency_cm-1": 203, "symmetry": "Bg", "relative_intensity": null, "raman_active": true, "kinetic_energy": "Al 76%, H 16%", "motion": "shifts AlH₆ groups"}, {"frequency_cm-1": 209, "symmetry": "Ag", "relative_intensity": null, "raman_active": true, "kinetic_energy": "Al 83%", "motion": "shifts AlH₆ groups"}, {"frequency_cm-1": 212, "symmetry": "Au (∥ b)", "relative_intensity": 0, "raman_active": false, "kinetic_energy": "Al 80%", "motion": "shifts AlH₆ groups"}, {"frequency_cm-1": 215, "symmetry": "Bu (⊥ b)", "relative_intensity": 7, "raman_active": false, "kinetic_energy": "Al 76%", "motion": "shifts AlH₆ groups"}, {"frequency_cm-1": 221, "symmetry": "Bg", "relative_intensity": null, "raman_active": true, "kinetic_energy": "Al 88%", "motion": "shifts AlH₆ groups"}, {"frequency_cm-1": 224, "symmetry": "Ag", "relative_intensity": null, "raman_active": true, "kinetic_energy": "Al 78%", "motion": "shifts AlH₆ groups"}, {"frequency_cm-1": 226, "symmetry": "Bu (⊥ b)", "relative_intensity": 2, "raman_active": false, "kinetic_energy": "Al 82%", "motion": "shifts AlH₆ groups"}, {"frequency_cm-1": 238, "symmetry": "Au (∥ b)", "relative_intensity": 0, "raman_active": false, "kinetic_energy": "Al 84%", "motion": "shifts AlH₆ groups"}, {"frequency_cm-1": 240, "symmetry": "Bg", "relative_intensity": null, "raman_active": true, "kinetic_energy": "Al 84%", "motion": "shifts AlH₆ groups"}, {"frequency_cm-1": 244, "symmetry": "Ag", "relative_intensity": null, "raman_active": true, "kinetic_energy": "Al 87%", "motion": "shifts AlH₆ groups"}, {"frequency_cm-1": 460, "symmetry": "Au (∥ b)", "relative_intensity": 2, "raman_active": false, "kinetic_energy": "H 93%", "motion": "turns AlH₆ groups"}, {"frequency_cm-1": 469, "symmetry": "Bg", "relative_intensity": null, "raman_active": true, "kinetic_energy": "H 94%", "motion": "turns AlH₆ groups"}, {"frequency_cm-1": 484, "symmetry": "Bu (⊥ b)", "relative_intensity": 0, "raman_active": false, "kinetic_energy": "H 97%", "motion": "turns AlH₆ groups"}, {"frequency_cm-1": 504, "symmetry": "Ag", "relative_intensity": null, "raman_active": true, "kinetic_energy": "H 97%", "motion": "turns AlH₆ groups"}, {"frequency_cm-1": 514, "symmetry": "Ag", "relative_intensity": null, "raman_active": true, "kinetic_energy": "H 96%", "motion": "turns AlH₆ groups"}, {"frequency_cm-1": 518, "symmetry": "Bu (⊥ b)", "relative_intensity": 0, "raman_active": false, "kinetic_energy": "H 98%", "motion": "turns AlH₆ groups"}, {"frequency_cm-1": 527, "symmetry": "Au (∥ b)", "relative_intensity": 0, "raman_active": false, "kinetic_energy": "H 98%", "motion": "turns AlH₆ groups"}, {"frequency_cm-1": 535, "symmetry": "Bg", "relative_intensity": null, "raman_active": true, "kinetic_energy": "H 98%", "motion": "turns AlH₆ groups"}, {"frequency_cm-1": 562, "symmetry": "Bu (⊥ b)", "relative_intensity": 6, "raman_active": false, "kinetic_energy": "H 99%"}, {"frequency_cm-1": 567, "symmetry": "Ag", "relative_intensity": null, "raman_active": true, "kinetic_energy": "H 99%", "motion": "turns AlH₆ groups"}, {"frequency_cm-1": 576, "symmetry": "Bg", "relative_intensity": null, "raman_active": true, "kinetic_energy": "H 99%", "motion": "turns AlH₆ groups"}, {"frequency_cm-1": 577, "symmetry": "Bu (⊥ b)", "relative_intensity": 11, "raman_active": false, "kinetic_energy": "H 99%"}, {"frequency_cm-1": 586, "symmetry": "Au (∥ b)", "relative_intensity": 0, "raman_active": false, "kinetic_energy": "H 99%", "motion": "turns AlH₆ groups"}, {"frequency_cm-1": 637, "symmetry": "Bg", "relative_intensity": null, "raman_active": true, "kinetic_energy": "H 99%"}, {"frequency_cm-1": 648, "symmetry": "Au (∥ b)", "relative_intensity": 19, "raman_active": false, "kinetic_energy": "H 99%"}, {"frequency_cm-1": 691, "symmetry": "Ag", "relative_intensity": null, "raman_active": true, "kinetic_energy": "H 99%"}, {"frequency_cm-1": 692, "symmetry": "Bu (⊥ b)", "relative_intensity": 20, "raman_active": false, "kinetic_energy": "H 98%"}, {"frequency_cm-1": 699, "symmetry": "Bg", "relative_intensity": null, "raman_active": true, "kinetic_energy": "H 100%"}, {"frequency_cm-1": 707, "symmetry": "Ag", "relative_intensity": null, "raman_active": true, "kinetic_energy": "H 99%"}, {"frequency_cm-1": 720, "symmetry": "Au (∥ b)", "relative_intensity": 27, "raman_active": false, "kinetic_energy": "H 98%"}, {"frequency_cm-1": 746, "symmetry": "Bu (⊥ b)", "relative_intensity": 100, "raman_active": false, "kinetic_energy": "H 93%"}, {"frequency_cm-1": 770, "symmetry": "Au (∥ b)", "relative_intensity": 6, "raman_active": false, "kinetic_energy": "H 97%", "motion": "bends AlH₆ groups"}, {"frequency_cm-1": 787, "symmetry": "Bg", "relative_intensity": null, "raman_active": true, "kinetic_energy": "H 98%", "motion": "bends AlH₆ groups"}, {"frequency_cm-1": 792, "symmetry": "Bu (⊥ b)", "relative_intensity": 15, "raman_active": false, "kinetic_energy": "H 97%", "motion": "bends AlH₆ groups"}, {"frequency_cm-1": 794, "symmetry": "Au (∥ b)", "relative_intensity": 7, "raman_active": false, "kinetic_energy": "H 95%"}, {"frequency_cm-1": 796, "symmetry": "Bu (⊥ b)", "relative_intensity": 10, "raman_active": false, "kinetic_energy": "H 96%", "motion": "bends AlH₆ groups"}, {"frequency_cm-1": 799, "symmetry": "Ag", "relative_intensity": null, "raman_active": true, "kinetic_energy": "H 98%", "motion": "bends AlH₆ groups"}, {"frequency_cm-1": 800, "symmetry": "Ag", "relative_intensity": null, "raman_active": true, "kinetic_energy": "H 97%"}, {"frequency_cm-1": 803, "symmetry": "Au (∥ b)", "relative_intensity": 21, "raman_active": false, "kinetic_energy": "H 97%", "motion": "bends AlH₆ groups"}, {"frequency_cm-1": 808, "symmetry": "Bg", "relative_intensity": null, "raman_active": true, "kinetic_energy": "H 95%"}, {"frequency_cm-1": 820, "symmetry": "Bg", "relative_intensity": null, "raman_active": true, "kinetic_energy": "H 97%", "motion": "bends AlH₆ groups"}, {"frequency_cm-1": 820, "symmetry": "Bu (⊥ b)", "relative_intensity": 35, "raman_active": false, "kinetic_energy": "H 95%", "motion": "bends AlH₆ groups"}, {"frequency_cm-1": 832, "symmetry": "Bg", "relative_intensity": null, "raman_active": true, "kinetic_energy": "H 99%", "motion": "bends AlH₆ groups"}, {"frequency_cm-1": 833, "symmetry": "Au (∥ b)", "relative_intensity": 10, "raman_active": false, "kinetic_energy": "H 96%"}, {"frequency_cm-1": 837, "symmetry": "Ag", "relative_intensity": null, "raman_active": true, "kinetic_energy": "H 98%", "motion": "bends AlH₆ groups"}, {"frequency_cm-1": 841, "symmetry": "Bu (⊥ b)", "relative_intensity": 12, "raman_active": false, "kinetic_energy": "H 97%", "motion": "bends AlH₆ groups"}, {"frequency_cm-1": 844, "symmetry": "Bu (⊥ b)", "relative_intensity": 9, "raman_active": false, "kinetic_energy": "H 98%", "motion": "bends AlH₆ groups"}, {"frequency_cm-1": 853, "symmetry": "Ag", "relative_intensity": null, "raman_active": true, "kinetic_energy": "H 99%", "motion": "bends AlH₆ groups"}, {"frequency_cm-1": 857, "symmetry": "Au (∥ b)", "relative_intensity": 3, "raman_active": false, "kinetic_energy": "H 99%", "motion": "bends AlH₆ groups"}, {"frequency_cm-1": 876, "symmetry": "Ag", "relative_intensity": null, "raman_active": true, "kinetic_energy": "H 94%", "motion": "bends AlH₆ groups"}, {"frequency_cm-1": 876, "symmetry": "Bg", "relative_intensity": null, "raman_active": true, "kinetic_energy": "H 98%", "motion": "bends AlH₆ groups"}, {"frequency_cm-1": 887, "symmetry": "Au (∥ b)", "relative_intensity": 9, "raman_active": false, "kinetic_energy": "H 97%", "motion": "bends AlH₆ groups"}, {"frequency_cm-1": 887, "symmetry": "Ag", "relative_intensity": null, "raman_active": true, "kinetic_energy": "H 96%", "motion": "bends AlH₆ groups"}, {"frequency_cm-1": 906, "symmetry": "Bg", "relative_intensity": null, "raman_active": true, "kinetic_energy": "H 98%", "motion": "bends AlH₆ groups"}, {"frequency_cm-1": 910, "symmetry": "Au (∥ b)", "relative_intensity": 0, "raman_active": false, "kinetic_energy": "H 95%", "motion": "bends AlH₆ groups"}, {"frequency_cm-1": 921, "symmetry": "Ag", "relative_intensity": null, "raman_active": true, "kinetic_energy": "H 96%", "motion": "bends AlH₆ groups"}, {"frequency_cm-1": 954, "symmetry": "Bu (⊥ b)", "relative_intensity": 1, "raman_active": false, "kinetic_energy": "H 98%", "motion": "bends AlH₆ groups"}, {"frequency_cm-1": 966, "symmetry": "Bu (⊥ b)", "relative_intensity": 0, "raman_active": false, "kinetic_energy": "H 99%", "motion": "bends AlH₆ groups"}, {"frequency_cm-1": 976, "symmetry": "Ag", "relative_intensity": null, "raman_active": true, "kinetic_energy": "H 99%", "motion": "bends AlH₆ groups"}, {"frequency_cm-1": 980, "symmetry": "Bg", "relative_intensity": null, "raman_active": true, "kinetic_energy": "H 96%", "motion": "bends AlH₆ groups"}, {"frequency_cm-1": 988, "symmetry": "Bg", "relative_intensity": null, "raman_active": true, "kinetic_energy": "H 100%", "motion": "bends AlH₆ groups"}, {"frequency_cm-1": 992, "symmetry": "Bu (⊥ b)", "relative_intensity": 0, "raman_active": false, "kinetic_energy": "H 99%", "motion": "bends AlH₆ groups"}, {"frequency_cm-1": 994, "symmetry": "Au (∥ b)", "relative_intensity": 0, "raman_active": false, "kinetic_energy": "H 100%", "motion": "bends AlH₆ groups"}, {"frequency_cm-1": 1016, "symmetry": "Bg", "relative_intensity": null, "raman_active": true, "kinetic_energy": "H 98%", "motion": "bends AlH₆ groups"}, {"frequency_cm-1": 1019, "symmetry": "Ag", "relative_intensity": null, "raman_active": true, "kinetic_energy": "H 99%", "motion": "bends AlH₆ groups"}, {"frequency_cm-1": 1027, "symmetry": "Bg", "relative_intensity": null, "raman_active": true, "kinetic_energy": "H 98%", "motion": "bends AlH₆ groups"}, {"frequency_cm-1": 1027, "symmetry": "Ag", "relative_intensity": null, "raman_active": true, "kinetic_energy": "H 99%", "motion": "bends AlH₆ groups"}, {"frequency_cm-1": 1030, "symmetry": "Au (∥ b)", "relative_intensity": 0, "raman_active": false, "kinetic_energy": "H 99%", "motion": "bends AlH₆ groups"}, {"frequency_cm-1": 1037, "symmetry": "Au (∥ b)", "relative_intensity": 2, "raman_active": false, "kinetic_energy": "H 100%", "motion": "bends AlH₆ groups"}, {"frequency_cm-1": 1072, "symmetry": "Bu (⊥ b)", "relative_intensity": 5, "raman_active": false, "kinetic_energy": "H 99%", "motion": "bends AlH₆ groups"}, {"frequency_cm-1": 1149, "symmetry": "Bu (⊥ b)", "relative_intensity": 0, "raman_active": false, "kinetic_energy": "H 100%", "motion": "stretches Al–H antisymmetrically"}, {"frequency_cm-1": 1164, "symmetry": "Bg", "relative_intensity": null, "raman_active": true, "kinetic_energy": "H 100%", "motion": "stretches Al–H antisymmetrically"}, {"frequency_cm-1": 1205, "symmetry": "Au (∥ b)", "relative_intensity": 2, "raman_active": false, "kinetic_energy": "H 100%", "motion": "stretches Al–H antisymmetrically"}, {"frequency_cm-1": 1209, "symmetry": "Ag", "relative_intensity": null, "raman_active": true, "kinetic_energy": "H 100%", "motion": "stretches Al–H antisymmetrically"}, {"frequency_cm-1": 1244, "symmetry": "Bu (⊥ b)", "relative_intensity": 0, "raman_active": false, "kinetic_energy": "H 100%", "motion": "stretches Al–H antisymmetrically"}, {"frequency_cm-1": 1249, "symmetry": "Bg", "relative_intensity": null, "raman_active": true, "kinetic_energy": "H 100%", "motion": "stretches Al–H antisymmetrically"}, {"frequency_cm-1": 1251, "symmetry": "Ag", "relative_intensity": null, "raman_active": true, "kinetic_energy": "H 100%", "motion": "stretches Al–H antisymmetrically"}, {"frequency_cm-1": 1310, "symmetry": "Au (∥ b)", "relative_intensity": 4, "raman_active": false, "kinetic_energy": "H 100%", "motion": "stretches Al–H antisymmetrically"}, {"frequency_cm-1": 1329, "symmetry": "Ag", "relative_intensity": null, "raman_active": true, "kinetic_energy": "H 99%", "motion": "stretches Al–H antisymmetrically"}, {"frequency_cm-1": 1330, "symmetry": "Bu (⊥ b)", "relative_intensity": 12, "raman_active": false, "kinetic_energy": "H 98%", "motion": "stretches Al–H antisymmetrically"}, {"frequency_cm-1": 1333, "symmetry": "Bg", "relative_intensity": null, "raman_active": true, "kinetic_energy": "H 98%", "motion": "stretches Al–H antisymmetrically"}, {"frequency_cm-1": 1337, "symmetry": "Au (∥ b)", "relative_intensity": 7, "raman_active": false, "kinetic_energy": "H 98%", "motion": "stretches Al–H antisymmetrically"}, {"frequency_cm-1": 1372, "symmetry": "Au (∥ b)", "relative_intensity": 0, "raman_active": false, "kinetic_energy": "H 98%", "motion": "stretches Al–H antisymmetrically"}, {"frequency_cm-1": 1373, "symmetry": "Bu (⊥ b)", "relative_intensity": 9, "raman_active": false, "kinetic_energy": "H 98%", "motion": "stretches Al–H antisymmetrically"}, {"frequency_cm-1": 1378, "symmetry": "Ag", "relative_intensity": null, "raman_active": true, "kinetic_energy": "H 98%", "motion": "stretches Al–H antisymmetrically"}, {"frequency_cm-1": 1379, "symmetry": "Bu (⊥ b)", "relative_intensity": 19, "raman_active": false, "kinetic_energy": "H 98%", "motion": "stretches Al–H antisymmetrically"}, {"frequency_cm-1": 1382, "symmetry": "Bg", "relative_intensity": null, "raman_active": true, "kinetic_energy": "H 97%", "motion": "stretches Al–H antisymmetrically"}, {"frequency_cm-1": 1392, "symmetry": "Bg", "relative_intensity": null, "raman_active": true, "kinetic_energy": "H 97%", "motion": "stretches Al–H antisymmetrically"}, {"frequency_cm-1": 1404, "symmetry": "Au (∥ b)", "relative_intensity": 6, "raman_active": false, "kinetic_energy": "H 98%", "motion": "stretches Al–H antisymmetrically"}, {"frequency_cm-1": 1407, "symmetry": "Ag", "relative_intensity": null, "raman_active": true, "kinetic_energy": "H 98%", "motion": "stretches Al–H antisymmetrically"}, {"frequency_cm-1": 1543, "symmetry": "Bg", "relative_intensity": null, "raman_active": true, "kinetic_energy": "H 100%", "motion": "stretches Al–H symmetrically"}, {"frequency_cm-1": 1546, "symmetry": "Au (∥ b)", "relative_intensity": 0, "raman_active": false, "kinetic_energy": "H 100%", "motion": "stretches Al–H symmetrically"}, {"frequency_cm-1": 1547, "symmetry": "Ag", "relative_intensity": null, "raman_active": true, "kinetic_energy": "H 100%", "motion": "stretches Al–H symmetrically"}, {"frequency_cm-1": 1550, "symmetry": "Bu (⊥ b)", "relative_intensity": 0, "raman_active": false, "kinetic_energy": "H 100%", "motion": "stretches Al–H symmetrically"}]}, "ground_state": {"method": "r²SCAN", "program": "dft", "energy_above_hull_meV_per_atom": 0, "magnetic_order": "none"}, "notes_on_the_results": {"notes": ["The Born charges, as means over directions and each element's atoms, are 2.40 for Ba, 1.89 for Al and −0.95 for H."]}, "run_times": {"this_property": ["r²SCAN DFPT Γ-point phonons, permittivity and Born charges with their ground state (40 atoms, 24 k-points, further k-points of its own for the field's response): 34 s on 16 vCPUs (AMD EPYC)."]}}